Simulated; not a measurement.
{"formula": "MgHfF6", "space_group": "Fm-3m", "property": "effective masses", "method": {"name": "r²SCAN without spin–orbit coupling or phonons, as the bare bands' conductivity masses, averaged over each edge's carriers at 300 K", "program": "The DFT code and BoltzTraP2 26.3.1"}, "notes": ["The distance to the next band is the least at one k-point, among the states within 0.1 eV of the edge.", "A density-of-states mass gives the effective density of states at 300 K, and can lie under the conductivity mass where a band isn't parabolic.", "The remaining notes are on the crystal's structure and ground state.", "The gap of a halide in r²SCAN is typically 25 to 35% too narrow, by our tests."], "caution": "Some of these results are doubtful; see the notes after them.", "values": {"electron_mass_mₑ": 1.6, "electron_density_of_states_mass_mₑ": 1.2, "effective_density_of_conduction_states_at_300_K_per_cm3": 3.3e+19, "conduction_bottom_at": "Γ", "distance_to_the_next_conduction_band_eV": 0.05, "hole_mass_mₑ": 4.0, "hole_density_of_states_mass_mₑ": 18, "effective_density_of_valence_states_at_300_K_per_cm3": 1.9e+21, "valence_top_at": "Γ", "distance_to_the_next_valence_band_eV": 0.0}, "structure": {"cell": {"a": 7.953}, "sites": [["Mg", "4a", 0, 0, 0], ["Hf", "4b", 0.5, 0.5, 0.5], ["F", "24e", 0.2486, 0, 0]], "relaxed_in": "r²SCAN", "starting_structure": "a calculated one, made by putting other elements into a structure from the Materials Project or the Crystallography Open Database and relaxing it with the learned potential PET-OMat"}, "ground_state": {"method": "r²SCAN", "program": "dft", "energy_above_hull_meV_per_atom": 0, "magnetic_order": "none"}, "notes_on_the_results": {"notes": ["Three bands meet at the valence top."], "on_the_method": {"known_error": "We have no test on bands as narrow as its holes', whose masses depend strongly on the functional, and whose real carriers often hop as small polarons, while in our tests the electrons' masses of 12 semiconductors were 8% off HSE06's."}}, "run_times": {"this_property": ["r²SCAN single point with band energies, 4 runs (8 atoms, 4×4×4 k-mesh): from 2 s (bands at 22 k-points) to 7 s (bands at 117 k-points) on 4 vCPUs (AMD EPYC), summing to 17 s.", "r²SCAN single point with band energies, 2 runs (8 atoms, 4×4×4 k-mesh, bands at 320 k-points): 8 to 9 s each on 16 vCPUs.", "BoltzTraP2, band interpolation and Boltzmann transport (8 atoms, 10 bands, 272 irreducible k-points): 13 s on 4 vCPUs (AMD EPYC).", "Together these used 6.5 vCPU-minutes."]}}